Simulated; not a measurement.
{"formula": "LiAgMnI4", "space_group": "I-4", "property": "lattice thermal conductivity", "of": {"temperature_K": 600}, "method": {"name": "the phonons' Boltzmann equation with three-phonon, four-phonon and isotope scattering but none by spins, and wave-like tunnelling between branches, on forces from r²SCAN+U+rVV10", "program": "The DFT code, phono3py 4.13 and FourPhonon 1.3, with our own scripts for the force constants", "known_error": "In our tests near 300 K, some in PBEsol, crystals that were too anharmonic for this method or had imaginary modes came out at 0.3 to 4 times the measured value."}, "notes": ["The crystal is taken as perfectly ordered, and any mixing of its elements on one kind of site, as in a solid solution, would usually lower the conductivity, and greatly if their masses differ widely.", "The forces are those of the ferromagnetic state that was calculated, at 0 K. Heat that the spins carry is left out, and so is their scattering of phonons. That scattering would lower the lattice's part, above all where the spins are disordered. In our test at 300 K, MnF₂, MnO and MnTe, and NiO and Fe₂O₃ with a U, came out at 0.7 to 1.4 times their measured conductivities, but Cr₂O₃ at 3.4 times.", "Wavevectors q are in the reciprocal axes of the conventional cell.", "The values leave out spin–orbit coupling.", "The remaining notes are on the crystal's structure and ground state.", "In our tests on five chlorides and bromides, the gap in r²SCAN with a U was up to 1.5 eV too narrow.", "With spin–orbit coupling a gap in r²SCAN+U+rVV10 is usually too narrow, so it needn't be nearer the real one than the gap without.", "r²SCAN+U+rVV10 can choose the wrong magnetic order, or give one to a crystal that really has none."], "caution": "Some of these results are doubtful; see the notes after them.", "structure": {"cell": {"a": 6.331, "c": 12.41}, "sites": [["Li", "2a", 0, 0, 0], ["Ag", "2b", 0, 0, 0.5], ["Mn", "2c", 0, 0.5, 0.25], ["I", "8g", 0.2513, 0.2359, 0.1329]], "relaxed_in": "r²SCAN+U+rVV10 (U = 1.7 eV on Mn)", "starting_structure": "a calculated one from the Alexandria database"}, "values": {"conductivity_W_per_m_K": null}, "ground_state": {"method": "r²SCAN+U+rVV10", "program": "dft", "energy_above_hull_meV_per_atom": 33, "magnetic_order": "ferromagnetic", "kind_of_order_is_decided_in_this_method": false}, "notes_on_the_results": {"notes": ["The conductivity isn't settled, since in displacements as large as thermal motion's at 600 K the cubic forces are 45.2% of the harmonic ones, and we trust force constants of the lattice at rest only up to 30%. The fitted force constants give no imaginary phonon.", "Its phonons' widths are on average 19.4% of their frequencies, counting none as over 100%, where we trust this perturbation theory only up to 8%. Without four-phonon scattering, whose calculated rates are unsure once they are so high, the mean width would be 4.5%. The solution itself came to 0.25 W/(m K), as a mean over directions. That and the figures below may be far off, and count as no values. In our tests, crystals that were too anharmonic mostly came out at 0.4 to 0.9 times their measured conductivities, but CuI at 4 times. The force constants were fitted to the forces in 206 randomly displaced supercells, with Born charges found by perturbation theory with PBEsol+U, on the crystal as relaxed in that, with a U of 3.9 eV on Mn.", "By direction, the solution came to 0.24 W/(m K) in the plane of a and b, and 0.27 along c.", "The heat capacity is 1.15 MJ/(m³ K). In displacements as large as classical thermal motion's, the cubic forces are 45% of the harmonic ones. The strongest bonds set that figure, which says little of a loosely held atom. Over all the modes, most of which carry little heat, the phonons' widths are on average 19.4% of their frequencies, and would be 4.5% without four-phonon scattering. Four-phonon collisions make 44% of the scattering of those that carry the heat.", "Half of the heat is carried by phonons below 15 cm⁻¹, and nine tenths below 39, in a spectrum that reaches 317 and whose widest gap runs from 198 to 284. Half is carried by free paths of over 7.0 nm, in modes that hold 0.70% of the heat capacity. Half is carried by phonons that are faster than 1.2 km/s, and half by those that live longer than 4.9 ps. These medians follow whichever modes still carry the heat, so more scattering can raise them.", "By frequency, 27% of the heat is carried below 10 cm⁻¹, and from there, in steps of 5 cm⁻¹, the shares are 23, 20, 12, 4, 2, 3, 3 and 2%, with 4% above 50. By branch, counted from the lowest at each wavevector, the first 6 carry 31, 33, 21, 1, 2 and 3%, and the other 15 together 8%.", "These are the 8 modes with the largest shares of the heat on this mesh of 1,694 wavevectors, each with its number of equivalent wavevectors, its frequency, speed and lifetime, and their joint share: branch 3 at q = (1/11, 0, 0), ×4, 10 cm⁻¹, 2.0 km/s, 15 ps, 3.8%; branch 2 at q = (1/11, 0, 1/7), ×8, 9 cm⁻¹, 1.4 km/s, 18 ps, 3.6%; branch 3 at q = (1/11, 0, 1/7), ×8, 14 cm⁻¹, 2.2 km/s, 7.7 ps, 3.5%; branch 2 at q = (1/11, 0, 0), ×4, 6 cm⁻¹, 1.2 km/s, 26 ps, 2.5%; branch 3 at q = (0, 0, 1/7), ×2, 8 cm⁻¹, 2.1 km/s, 24 ps, 2.4%; branch 1 at q = (1/11, 0, 1/7), ×8, 5 cm⁻¹, 0.88 km/s, 29 ps, 2.2%; branch 2 at q = (1/11, 1/11, 1/7), ×8, 8 cm⁻¹, 1.2 km/s, 16 ps, 2.0%; branch 3 at q = (1/11, 1/11, 1/7), ×8, 19 cm⁻¹, 2.2 km/s, 4.8 ps, 2.0%. The modes nearest Γ also stand for the longer waves that the mesh misses, so their shares, and those of the lowest frequencies, depend on the mesh. The four-phonon rates are sampled at random, so the lifetime and share of a mode that is scattered mostly that way can be far off.", "It would be 64% higher without four-phonon scattering, the same with one isotope of each element, and the same by relaxation times, which treat every collision as resisting the flow. Tunnelling between modes gives 47% of it, or 0.12 W/(m K), which is left out of the shares of the heat above. Our own correction for the longest sound waves, which phono3py's mesh samples poorly, gives 6% of the conductivity. In grains of 100 nm, whose walls scatter every phonon, it is 0.23 W/(m K), or 92% as much. That includes 0.12 W/(m K) of tunnelling, which was calculated again with the walls' scattering added to the modes' widths. Of the heat in those grains, tunnelling aside, half is carried below 16 cm⁻¹ and nine tenths below 41, and the lowest three branches carry 84%. With tunnelling, the conductivity within such a grain is 0.23 W/(m K) along a, 0.23 along b and 0.25 along c. Tunnelling isn't calculated again for the mean values without four-phonon scattering and with one isotope of each element, but is held at 0.12 W/(m K).", "By the fitted force constants, the lowest optical mode at Γ is 33 cm⁻¹, with 62% of its kinetic energy on I and 34% on Ag; and the lowest mode of the waves that double the cell, at q = (1/2, 1/2, 0), is 21 cm⁻¹, with 63% of its kinetic energy on I and 30% on Ag. Under 40 cm⁻¹ the fit can be off by tens of cm⁻¹, and can hide a weak instability. A mode can be low because its atoms are heavy, so these shares needn't show which atom is held most loosely.", "At 600 K its phonons are strongly damped. Heat then also shifts their frequencies, which is left out, and can change the value by a third or more.", "A separate calculation of its harmonic spectrum, by frozen waves, found no imaginary mode at its own wavevectors.", "The remaining notes are on the crystal's structure and ground state.", "The magnetic order is undecided, since the lowest states are too close to rank with confidence.", "The gap depends on the order: in r²SCAN+U+rVV10 and on the same k-points, another state, with opposed spins and no net moment, has a gap that is 0.27 eV wider."]}, "run_times": {"this_property": ["Drawing of randomly displaced supercells: 1 s on 4 vCPUs (Intel Xeon).", "r²SCAN+U+rVV10 single point, 116 runs (spin-polarised): from 6 s (35 atoms, 2 k-points) to 48 s (35 atoms, 9 k-points) on 16 vCPUs, summing to 30 min.", "r²SCAN+U+rVV10 single point, 94 runs (spin-polarised): from 16 s (21 atoms, 2 k-points) to 66 s (28 atoms, 2 k-points) on 4 vCPUs (Intel Xeon), summing to 55 min.", "PBEsol+U single point (7 atoms, 36 k-points, spin-polarised): 9 s on 4 vCPUs (Intel Xeon).", "PBEsol+U relaxation (7 atoms, 36 k-points, spin-polarised, 5 steps): 25 s on 4 vCPUs (Intel Xeon).", "PBEsol+U relaxation (7 atoms, 144 k-points, spin-polarised, 4 steps): 8 s on 16 vCPUs (AMD EPYC).", "PBEsol+U single point with band energies, 2 runs (7 atoms, 144 k-points, spin-polarised): 23 s (bands at 3 k-points) and 40 s (bands at 49 k-points) on 4 vCPUs (Intel Xeon).", "PBEsol+U DFPT permittivity and Born charges with their ground state (7 atoms, 75 k-points, further k-points of its own for the field's response, spin-polarised): 24 s on 16 vCPUs (AMD EPYC).", "phono3py and FourPhonon, phonon Boltzmann transport with three-phonon scattering and randomly sampled four-phonon processes, after a fit of force constants to given forces (7 atoms, 1,694 three-phonon q-points): 3.8 min on 16 vCPUs (Intel Xeon).", "Together these used 13 vCPU-hours."]}}